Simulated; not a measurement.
{"formula": "Na3AcPu2S6", "space_group": "C2/m", "property": "orbital make-up of the electronic states", "method": {"name": "r²SCAN, with Löwdin's projections of the states", "program": "our DFT code", "known_error": "In our tests on 61 crystals, our DFT code and VASP agreed within 0.05 eV on a centre and 1 point on a share nine times in ten, but another choice of orbitals often changes a share by 10 to 60% of itself, and typically moves a centre by 0.1 eV, or by 0.3 for an early metal's d and 0.7 for a metal's p."}, "notes": ["Our DFT code projects the states on free atoms' orbitals, made orthogonal by Löwdin's method, and our own script averages over energy, so counts and shares are approximate.", "A shell's centre is the mean energy of the middle 80% of its filled states, over all its element's atoms, and its marks are the means around their 10% and 90% points. Its count includes its share of the bonds, so a formally empty shell has one too.", "In reality the 5f states of Pu are much changed by spin–orbit coupling and by correlation, which are left out, so their figures are only a rough guide.", "The shares of the highest filled and the lowest empty state are means over any states that are degenerate with them. Those within 0.3 eV can differ, since a flatter band nearby can outweigh that state.", "The rest of the states lies in shells that aren't named, such as most elements' outer s, or in no orbital, as between the atoms. Most metals' empty p shells aren't projected on, so their neighbours' counts and shares take in part of that weight.", "The d shells of Ac and Pu are wide enough to take in part of the neighbours' states, so their weight in the filled states can be too high.", "The f shell of Ac is empty in the free atom, so its count is mixed in from other states, and its weight in the filled states depends much on the projection.", "The remaining notes are on the crystal's structure and ground state.", "A partly filled 5f shell has several states in r²SCAN, and a calculation can end in one that is up to 0.1 eV per atom above the lowest, with another gap and another ranking of the magnetic orders.", "r²SCAN puts the filled 5f levels of plutonium too high and the empty ones too low, so the real gap may be much wider than r²SCAN's.", "With spin–orbit coupling a gap in r²SCAN is usually too narrow, so it needn't be nearer the real one than the gap without.", "r²SCAN can choose the wrong magnetic order, or give one to a crystal that really has none."], "caution": "The crystal's structure or ground state is in some doubt; see the notes after the results.", "structure": {"cell": {"a": 7.251, "b": 12.562, "c": 7.048, "beta": 110.12}, "sites": [["Na", "2a", 0, 0, 0], ["Na", "4g", 0, 0.3317, 0], ["Ac", "2d", 0, 0.5, 0.5], ["Pu", "4h", 0, 0.1667, 0.5], ["S", "4i", 0.2309, 0, 0.7368], ["S", "8j", 0.2479, 0.1742, 0.2665]], "relaxed_in": "r²SCAN", "starting_structure": "a calculated one from the Alexandria database"}, "values": {"filled_shells": {"Ac 6d": {"electrons_per_atom": 1.8, "centre_eV": null, "lower_mark_eV": null, "upper_mark_eV": -2.0}, "Ac 5f": {"electrons_per_atom": 0.5, "centre_eV": -3.04, "lower_mark_eV": -9.8, "upper_mark_eV": -1.5}, "Pu 6d": {"electrons_per_atom": 2.0, "centre_eV": null, "lower_mark_eV": null, "upper_mark_eV": -2.3}, "Pu 5f": {"electrons_per_atom": 5.3, "centre_eV": -0.59, "lower_mark_eV": -2.1, "upper_mark_eV": 0.0}, "S 3p": {"electrons_per_atom": 4.8, "centre_eV": -2.65, "lower_mark_eV": -3.7, "upper_mark_eV": -1.8}}, "shares_within_0.3_eV_of_the_valence_band_top_percent": {"Pu 5f": 93, "S 3p": 5, "Ac 6d": 1, "Pu 6d": 1, "the rest": 1}, "shares_within_0.3_eV_of_the_conduction_band_bottom_percent": {"Pu 5f": 88, "S 3p": 6, "Pu 6d": 2, "Ac 6d": 2, "the rest": 2}, "shares_of_the_highest_filled_state_percent": {"Pu 5f": 98, "S 3p": 1}, "shares_of_the_lowest_empty_state_percent": {"Pu 5f": 90, "Pu 6d": 3, "S 3p": 3, "Ac 6d": 3, "the rest": 2}}, "ground_state": {"method": "r²SCAN", "program": "our DFT code", "energy_above_hull_meV_per_atom": 10, "magnetic_order": "antiferromagnetic"}, "notes_on_the_results": {"notes": ["Part of Ac 6d lies far down, among the s bands, which pull its lower mark down to −12.4 eV, and can pull its centre too, which comes out at −4.33 eV, so neither is given as a value.", "Part of Pu 6d lies far down, among the s bands, which pull its lower mark down to −12.4 eV, and can pull its centre too, which comes out at −4.80 eV, so neither is given as a value.", "Energies are from the valence-band top, and states are counted down to −12 eV, or −17 for Ac 6d, Pu 6d and S 3p. A shell may have gaps between its marks, so its centre is a mean and needn't be a level. Weight in a distant band can pull a mark far out, and the centre too.", "The remaining notes are on the crystal's structure and ground state.", "The ground state's moments on plutonium are the spins alone, without the orbital moments that spin–orbit coupling brings. The real moments on plutonium, and their order, may be quite different, or they may vanish.", "In its magnetic order, a distortion shifts atoms by up to 0.02 Å, which is averaged out in the structure that is given.", "The ground state's band edges weren't searched for again with spin–orbit coupling, so its gap with that may be too wide."]}, "run_times": {"this_property": ["Our DFT code, r²SCAN single point with density of states (48 atoms, 36 k-points, 210-point k-mesh for the density of states, spin-polarised): 20 min on 16 vCPUs (AMD EPYC)."]}}